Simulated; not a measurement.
{"reaction": "Fe(CO)4(PF3) → Fe(CO)3(PF3) + CO", "what": "Loss of CO from tetracarbonyl(trifluorophosphine)iron as a neutral molecule, in the gas", "ligands": {"CO": "carbonyl", "PF3": "trifluorophosphine"}, "about": "Each species is calculated as one uncharged molecule in vacuum, in its lowest form found, whatever its form in a real solid, liquid or vapour. Molecules are chosen to fill series, and some have never been made.", "series": ["Loss of CO from Fe(CO)4Z (Z neutral) as a neutral molecule, in the gas"], "method": {"program": "The DFT code, in Gaussian basis sets, with all electrons and scalar relativity (X2C).", "structures": "Shapes, conformers and spins were searched with the learned potential OrbMol-v2. The lowest few of each spin were then relaxed in PBE0-D3(BJ), which also gave the harmonic vibrations. That used x2c-TZVPPall on C and H, and the energies' basis on other atoms.", "energies": "Single points on those structures, each with a search for lower electronic states, in x2c-TZVPPall (quadruple zeta from K on) with added diffuse functions, and with no counterpoise correction. Open shells are unrestricted, and so is a singlet where that lowers it. Each species has the spin that is lowest in ωB97M-V, which is the main method. ωB97M(2) is a double hybrid. Its second-order term can fail badly for a partly filled d shell, above all in the first row.", "CCSD(T)": "On restricted Hartree–Fock orbitals, in x2c-TZVPPall, plus MP2's change on going to x2c-QZVPPall with added diffuse functions. Hf to Hg instead have cc-pwCVTZ-PP and cc-pwCVQZ-PP, with core potentials. The valence is correlated, with any shells just under it, and the rest is frozen. It isn't extrapolated to a complete basis.", "thermal_terms": "An ideal gas at 1 bar, of rigid rotors with PBE0-D3(BJ)'s unscaled harmonic vibrations. The entropy of modes under about 100 cm⁻¹ is damped by Grimme's formula. Only one conformer counts, so entropies and free energies of floppy molecules are rough. All the methods share these terms, and the spin–orbit shift.", "charges_and_bond_orders": "Intrinsic charges and spin populations come from the DFT code's own form of intrinsic atomic orbitals, and bond orders are Wiberg–Mayer indices in similar orbitals.", "spin_orbit_coupling": "Only degenerate radicals' first-order lowering is counted, from their PBE0 orbitals, or for a free atom from the DFT code's built-in PBE atom."}, "check_against_measurements": "On 25 measured binding enthalpies of neutral ligands (mostly CO on transition metals, and amines and ethers on group 13), ωB97M-V is off by a mean of 13 kJ/mol (12%), and misses the marks that were set beforehand. Its changes between like molecules are 52% off, and 23 of the 27 clear ones have the right sign. The other methods' mean errors are PBE0-D3(BJ) 14% (a miss), r²SCAN-D4 17% (a miss), ωB97M(2) 27% (a miss), CCSD(T) 9.9% on 18. CCSD(T)'s leaves out 2 cases with a free Cu atom or opposed spins, withheld by a rule made after this check showed that such values can be far off.", "check_of_the_search": "Of 139 random reactions that were searched again, with 2.5 times the effort and other random starts, 0 of 263 species and 2 of 32 saddles came out over 4 kJ/mol lower. The largest fall in a barrier was 41 kJ/mol (13%). The reaction enthalpies moved by a mean of 0.1 kJ/mol (0.04%). That leaves out 1 whose repeat hadn't ended.", "doubts": ["Some of these results are doubtful; see the notes after them."], "products_less_reactants": {"enthalpy_at_298_K_kJ_per_mol": {"ωB97M-V": 138.5, "PBE0-D3(BJ)": 160.3, "r²SCAN-D4": 185.9, "ωB97M(2)": 263.1, "CCSD(T)": 180.7}, "agreement": "The 5 values agree on its sign. They span 125 kJ/mol, or 90% of ωB97M-V's.", "its_parts_kJ_per_mol": {"ωB97M-V electronic energy": 148.9, "spin–orbit shift": 0.0, "PBE0-D3(BJ) zero-point energy": -15.2, "heating to 298 K": 4.8}, "PBE0-D3(BJ)_entropy_at_298_K_J_per_mol_K": 181, "ωB97M-V_Gibbs_energy_at_1_bar_kJ_per_mol": {"298 K": 85, "500 K": 48, "700 K": 11}, "D3(BJ)_dispersion's_part_of_PBE0's_value_kJ_per_mol": 11.2}, "the_broken_bond_in_PBE0-D3(BJ)": {"ligand": "CO", "distances_Å": {"Fe–C": 1.79}, "bond_order": 0.78, "relaxed_force_constant_N_per_m": 303, "ligand's_intrinsic_charge_e": -0.09, "ligand's_Bader_charge_e": -0.13, "electronic_energy_to_part_the_unrelaxed_fragments_kJ_per_mol": 245, "their_relaxation_afterwards_kJ_per_mol": {"the rest": -74, "the ligand": -1}}, "ceilings_on_the_rate": {"method": "A rough ceiling, as no path was searched: the equilibrium constant, times the rate at which the two products would rejoin if every collision of hard spheres 5 Å across did so, and at most kT/h. A barrier to rejoining, a change of spin or the need to line up makes the real rate lower, perhaps by powers of ten. It's the forward rate alone, in the high-pressure limit, so a small molecule at a reactor's pressure can be far slower, and a surface far faster. The rates aren't checked against measurements, and an error of 10 kJ/mol changes one 8-fold at 300 °C. The methods share their entropies, whose error can be tenfold too, and isn't in the spread.", "200 °C": {"log10_of_the_rate_per_s": {"ωB97M-V": 4.1, "PBE0-D3(BJ)": 1.7, "r²SCAN-D4": -1.2, "ωB97M(2)": -9.7, "CCSD(T)": -0.6}, "spread_across_methods_in_powers_of_ten": 13.8, "in_ωB97M-V": {"set_by": "the products' parting", "ΔH_kJ_per_mol": 138, "log10_of_the_prefactor_of_exp(−ΔH/RT)_per_s": 19.4}}, "300 °C": {"log10_of_the_rate_per_s": {"ωB97M-V": 6.7, "PBE0-D3(BJ)": 4.7, "r²SCAN-D4": 2.4, "ωB97M(2)": -4.6, "CCSD(T)": 2.9}, "spread_across_methods_in_powers_of_ten": 11.4, "in_ωB97M-V": {"set_by": "the products' parting", "ΔH_kJ_per_mol": 138, "log10_of_the_prefactor_of_exp(−ΔH/RT)_per_s": 19.3}}, "400 °C": {"log10_of_the_rate_per_s": {"ωB97M-V": 8.6, "PBE0-D3(BJ)": 6.9, "r²SCAN-D4": 4.9, "ωB97M(2)": -1.1, "CCSD(T)": 5.3}, "spread_across_methods_in_powers_of_ten": 9.7, "in_ωB97M-V": {"set_by": "the products' parting", "ΔH_kJ_per_mol": 137, "log10_of_the_prefactor_of_exp(−ΔH/RT)_per_s": 19.2}}}, "species": [{"species": "Fe(CO)4(PF3)", "name": "tetracarbonyl(trifluorophosphine)iron", "formula": "C4F3FeO4P", "spin": "singlet", "spins_tried": ["singlet", "triplet"], "starts_relaxed": {"by the learned potential": 21, "by DFT, until clearly higher": 4}, "in_PBE0-D3(BJ)": {"bonds_to_the_centre": [{"ligand": "CO", "count": 4, "distances_Å": {"Fe–C": 1.782}, "bond_order": 0.76, "relaxed_force_constant_N_per_m": 301, "ligand's_intrinsic_charge_e": -0.13}, {"ligand": "PF3", "count": 1, "distances_Å": {"Fe–P": 2.08}, "bond_order": 0.61, "relaxed_force_constant_N_per_m": 233, "ligand's_intrinsic_charge_e": 0.07}], "angles_degrees": {"C–Fe–C": [89, 90, 125, 177], "C–Fe–P": [91, 116, 119]}, "centre's_charge_e": {"intrinsic": 0.37, "Bader": 0.58}, "dipole_moment_D": 0.07, "highest_filled_level_eV": -7.33, "orbital_gap_eV": 6.13, "zero_point_energy_kJ_per_mol": 121.1, "entropy_at_298_K_J_per_mol_K": 491, "strongest_harmonic_infrared_bands_[cm⁻¹,km/mol]": [[886, 684], [898, 147], [2109, 1312], [2130, 1680], [2197, 160]], "atoms_Å": "Fe 0.000 0.000 0.000; C 0.647 -1.145 -1.203; O 1.065 -1.877 -1.968; C 0.678 0.247 1.627; O 1.116 0.402 2.666; C 1.109 1.248 -0.644; O 1.822 2.031 -1.054; C -1.040 -1.309 0.639; O -1.689 -2.147 1.046; F -2.947 1.048 0.389; P -1.662 1.151 -0.490; F -1.532 2.706 -0.524; F -2.359 0.981 -1.878"}}, {"species": "Fe(CO)3(PF3)", "name": "tricarbonyl(trifluorophosphine)iron", "formula": "C3F3FeO3P", "spin": "triplet", "⟨S²⟩_in_ωB97M-V": 2.028, "spins_tried": ["singlet", "triplet"], "electronic_energies_of_other_low_spins_over_this_one_kJ_per_mol": {"broken-symmetry singlet (a mixture of spins, with ⟨S²⟩ = 1.00 in ωB97M-V)": {"ωB97M-V": 36.3, "PBE0-D3(BJ)": 34.9, "r²SCAN-D4": 32.5, "ωB97M(2)": 15.6}}, "starts_relaxed": {"by the learned potential": 34, "by DFT, until clearly higher": 7}, "in_PBE0-D3(BJ)": {"bonds_to_the_centre": [{"ligand": "CO", "count": 2, "distances_Å": {"Fe–C": 1.839}, "bond_order": 0.75, "relaxed_force_constant_N_per_m": 221, "ligand's_intrinsic_charge_e": -0.14}, {"ligand": "CO", "count": 1, "distances_Å": {"Fe–C": 1.813}, "bond_order": 0.79, "relaxed_force_constant_N_per_m": 241, "ligand's_intrinsic_charge_e": -0.19}, {"ligand": "PF3", "count": 1, "distances_Å": {"Fe–P": 2.121}, "bond_order": 0.62, "relaxed_force_constant_N_per_m": 179, "ligand's_intrinsic_charge_e": 0.01}], "angles_degrees": {"C–Fe–C": [100, 153], "C–Fe–P": [96, 98]}, "centre's_charge_e": {"intrinsic": 0.47, "Bader": 0.64}, "centre's_intrinsic_spin_population": 1.65, "dipole_moment_D": 1.3, "highest_filled_level_eV": -6.96, "orbital_gap_eV": 3.79, "zero_point_energy_kJ_per_mol": 92.4, "entropy_at_298_K_J_per_mol_K": 474, "strongest_harmonic_infrared_bands_[cm⁻¹,km/mol]": [[512, 72], [532, 74], [881, 723], [2103, 2777], [2169, 150]], "atoms_Å": "Fe 0.000 0.000 0.000; C -1.221 0.740 1.159; O -1.996 1.136 1.888; C 0.729 -1.256 1.085; O 1.196 -2.034 1.773; C 1.316 0.109 -1.280; O 2.127 0.113 -2.074; F -0.719 -2.524 -1.822; P -1.311 -1.315 -1.025; F -2.392 -2.106 -0.219; F -2.251 -0.767 -2.150"}}, {"species": "CO", "name": "carbon monoxide", "formula": "CO", "smiles": "[C-]#[O+]", "spin": "singlet"}], "notes_on_the_results": {"doubts": ["ωB97M-V's reaction energy is 42 kJ/mol below CCSD(T)'s 191 (both electronic), so the main value is unsure.", "The reaction energy by ωB97M(2) lies 77 kJ/mol outside the range of ωB97M-V, PBE0-D3(BJ) and r²SCAN-D4. Either side may be wrong, as where one determinant describes a species badly."]}, "run_times": ["search over shapes, conformers and spins, with the learned potential OrbMol-v2, 3 runs (2 to 13 atoms): 11 to 69 s each on 4 vCPUs (Intel Xeon).", "PBE0-D3(BJ) relaxations and vibrations, in the DFT code, 2 runs (11 to 13 atoms): 1,594 to 3,834 s each on 8 vCPUs (AMD EPYC).", "single points in four functionals, with PBE0's charges and bond orders, in the DFT code, 3 runs (11 to 13 atoms): 188 to 517 s each on 8 vCPUs (AMD EPYC).", "PBE0-D3(BJ) relaxations and vibrations, in the DFT code (2 atoms): 6 s on 4 vCPUs (AMD EPYC).", "single points in four functionals, with PBE0's charges and bond orders, in the DFT code (2 atoms): 9 s on 4 vCPUs (AMD EPYC).", "CCSD(T) in a triple-zeta basis, and MP2 in a quadruple-zeta one, in the DFT code, 2 runs (11 to 13 atoms): 27 to 116 s each on one H200.", "CCSD(T) in a triple-zeta basis, and MP2 in a quadruple-zeta one, in the DFT code (2 atoms): 3 s on 4 vCPUs (AMD EPYC).", "PBE0-D3(BJ) single points of the two unrelaxed fragments, in the DFT code (11 atoms): 37 s on 4 vCPUs (AMD EPYC)."]}